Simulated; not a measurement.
{"formula": "Ca2FeZnN", "space_group": "P4/mmm", "property": "plasma frequency and Fermi velocity", "method": {"name": "r²SCAN", "program": "The DFT code and BoltzTraP2 26.3.1", "known_error": "In our tests on 28 metals, its plasma frequencies missed the measured ones by 13% in the median and were mostly too high, most of all in the magnets Fe and FeSn, at 1.7 and 2.6 times the measured."}, "notes": ["BoltzTraP2 interpolated the bands from 265 irreducible k-points. The sums over the Fermi surface are at 300 K, without spin–orbit coupling. The plasma frequency is Drude's, unscreened. All electrons are taken to have one mean free path λ, which isn't calculated. Correlations that make electrons heavier are left out.", "These are the figures of the magnetic order that is given, and can change much with that order.", "The remaining notes are on the crystal's structure and ground state.", "r²SCAN can give a metal moments that are too large, or that the real one lacks, and can choose the wrong order.", "r²SCAN puts the magnetic metals Cr, Fe and Co too low in energy beside many of their compounds, so this crystal's energy above the hull may be too high."], "values": {"plasma_frequency_eV": 3.14, "rms_fermi_velocity_1e5_m_per_s": 4.14, "resistivity_times_mean_free_path_1e-16_ohm_m2": 22.4, "lowest_plasma_frequency_eV": 2.51, "highest_plasma_frequency_eV": 4.12, "resistivity_times_mean_free_path_along_best_axis_1e-16_ohm_m2": 15.5, "resistivity_times_mean_free_path_along_worst_axis_1e-16_ohm_m2": 28.8}, "structure": {"cell": {"a": 5.017, "c": 3.674}, "sites": [["Ca", "2e", 0, 0.5, 0.5], ["Fe", "1a", 0, 0, 0], ["Zn", "1c", 0.5, 0.5, 0], ["N", "1b", 0, 0, 0.5]], "relaxed_in": "r²SCAN", "starting_structure": "a calculated one from the Alexandria database"}, "ground_state": {"method": "r²SCAN", "program": "dft", "energy_above_hull_meV_per_atom": 99, "magnetic_order": "antiferromagnetic"}, "notes_on_the_results": {"notes": ["The plasma frequency is 2.51 eV in the ab plane and 4.12 along c, with a root mean square of 3.14. On their own k-mesh, these sums have 0.41 states per eV and atom at the Fermi level.", "The resistivity times λ is 28.8 × 10⁻¹⁶ Ω m² in the ab plane and 15.5 along c, with a harmonic mean of 22.4."]}, "run_times": {"this_property": ["r²SCAN single point with band energies, 5 runs (10 atoms, 8×8×8 k-mesh, spin-polarised): from 16 s (bands at 59 k-points) to 56 s (bands at 320 k-points) on 16 vCPUs, summing to 2.2 min.", "BoltzTraP2, band interpolation and Boltzmann transport, 3 runs (10 atoms, 10 bands): from 7 s (126 irreducible k-points) to 10 s (265 irreducible k-points) on 4 vCPUs (AMD EPYC), summing to 25 s.", "Together these used 37 vCPU-minutes."]}}